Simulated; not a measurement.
{"formula": "RbSr2CoO4", "space_group": "Cmcm", "property": "magnetic ground state among collinear orders", "method": {"name": "r²SCAN+U (U = 2.3 eV on Co)", "program": "dft", "known_error": "On oxides and halides with a U in our tests, it told rightly whether a magnet has a net moment or is an antiferromagnet in 158 of 184, missed measured ordered moments by 0.3 μB on average, and gave an order to 10 of 11 that really have none. Its competing phases and elements may have used any of our builds. Put on one zero, their energies agreed within 0.13 meV per atom in nine of ten, but about one magnetic run in fifty ended in another state."}, "notes": ["The moments are spins alone, and a site's is that within a sphere whose radius is about 0.4 of its atom's shortest bond.", "A label such as O3 counts that element's sites, in the structure's order.", "In our tests on oxides, the gap in r²SCAN with a U missed measured ones by 0.5 eV on average, and was about as often too wide as too narrow."], "caution": "Some of these results are doubtful; see the notes after them.", "values": {"magnetic_order": "antiferromagnetic", "kind_of_order_is_decided_in_this_method": true, "net_moment_μB_per_formula_unit": 0.0, "site_moments_μB": {"Co": [2.72, -2.72], "O3": [0.26, -0.26]}, "list_of_orders": [{"order": "the ground state's order (spins opposed in all of the Co–Co pairs at 3.53 Å, half at 6.59 Å and half at 6.64 Å)", "energy_meV_per_magnetic_atom": -14.9}, {"order": "spins opposed in half of the Co–Co pairs at 3.53 Å, 3/4 at 6.59 Å and 1/4 at 6.64 Å", "energy_meV_per_magnetic_atom": -10.9}, {"order": "spins opposed in none of the Co–Co pairs at 3.53 Å, all at 6.59 Å and none at 6.64 Å", "energy_meV_per_magnetic_atom": -2.7}, {"order": "spins opposed in none of the Co–Co pairs at 3.53 Å, all at 6.59 Å and all at 6.64 Å", "energy_meV_per_magnetic_atom": -2.4}, {"order": "parallel spins", "energy_meV_per_magnetic_atom": 0}]}, "structure": {"cell": {"a": 3.539, "b": 12.776, "c": 12.348}, "sites": [["Rb", "4c", 0, 0.0791, 0.25], ["Sr", "8f", 0, 0.3717, 0.0405], ["Co", "4c", 0, 0.8079, 0.25], ["O", "4a", 0, 0, 0], ["O", "4c", 0, 0.384, 0.25], ["O", "8f", 0, 0.2538, 0.619]], "relaxed_in": "r²SCAN+U (U = 2.3 eV on Co)", "starting_structure": "a calculated one from the Alexandria database"}, "ground_state": {"method": "r²SCAN+U", "program": "dft", "energy_above_hull_meV_per_atom": 21}, "notes_on_the_results": {"notes": ["By their coarse meshes of k-points, the list's energies can be several meV off.", "Spins are opposed in all of the Co–Co pairs at 3.54 Å. The spins form (110) layers 1.3 to 2.1 Å apart, two up and two down.", "This is the lowest state found from nine collinear starts. The list's distances and energies, per Co, are from rougher runs with fewer k-points, on the structure relaxed from parallel spins. With the two compared states relaxed and with the full k-points, this state lies 18.3 meV per Co below parallel spins. The list leaves out further states, from −1.3 up.", "The electrons with a U may settle in several states, and this is the lowest that a search found in this cell."]}}